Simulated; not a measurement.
{"formula": "Ba2B2O5", "space_group": "P-1", "property": "refractive index and optical absorption", "method": {"name": "r²SCAN by independent particles, moved to HSE06's gap, without excitons, local fields, phonons or spin–orbit coupling", "program": "dft", "known_error": "In our tests on 54 crystals with direct gaps over 1.2 eV, it missed the refractive index measured below the gap by 3% on average, while Abbe numbers were about a quarter too high, and absorption near the edge was often only half the measured."}, "notes": ["The remaining notes are on the crystal's structure and ground state.", "The gap in r²SCAN is typically 20 to 30% too narrow, by our tests."], "values": {"refractive_index_at_long_wavelengths": 1.68, "electronic_permittivity": 2.82, "refractive_index_at_589_nm": 1.7, "refractive_index_at_589_nm_by_polarisation": {"at 32° from a": 1.66, "at 24° from c": 1.71, "at 29° from b": 1.72}, "birefringence_at_long_wavelengths": 0.058, "birefringence_at_589_nm": 0.061, "abbe_number": 57, "onset_of_direct_absorption_at_1_per_μm_eV": 6.21, "onset_above_band_gap_eV": 0.58, "onset_of_direct_absorption_at_10_per_μm_eV": 6.93, "direct_absorption_at_589_nm_per_μm": 0, "efficiency_of_an_ideal_solar_cell_0.5_μm_thick_by_direct_absorption_percent": 0.0}, "structure": {"cell": {"a": 4.341, "b": 6.446, "c": 10.413, "alpha": 77.23, "beta": 88.77, "gamma": 86.83}, "sites": [["Ba", "2i", 0.2163, 0.1831, 0.0754], ["Ba", "2i", 0.2611, 0.7221, 0.5905], ["B", "2i", 0.3088, 0.6259, 0.2064], ["B", "2i", 0.3343, 0.1422, 0.6822], ["O", "2i", 0.1973, 0.4285, 0.2444], ["O", "2i", 0.2271, 0.1572, 0.5583], ["O", "2i", 0.285, 0.9764, 0.7841], ["O", "2i", 0.2873, 0.7509, 0.0836], ["O", "2i", 0.4715, 0.6894, 0.3088]], "relaxed_in": "r²SCAN", "starting_structure": "a calculated one from the Materials Project"}, "ground_state": {"method": "r²SCAN", "program": "dft", "energy_above_hull_meV_per_atom": 9, "magnetic_order": "none"}, "notes_on_the_results": {"notes": ["Every transition is moved up by 1.11 eV, which makes the least direct gap 5.83 eV, as in HSE06. The band gap in HSE06 is 5.63 eV, and without phonons nothing is absorbed between the two.", "The transition across r²SCAN's least direct gap, at Γ, is weak: its Kane energy 2|p|²/m is 0.19 eV, as a mean over polarisations. The first transition at that point whose mean Kane energy is 1 eV or more lies 0.54 eV higher.", "Direct absorption that is under 1 per μm, but can still matter in a thick piece, begins at the least direct gap of 5.83 eV.", "Some polarisation reaches 1 per μm at 6.09 eV, and at 6.46 eV all of them do, a spread of 0.37 eV. The first polarisation lies at 16° from b and the last at 32° from a, 86° apart.", "Up to 13 eV, the mean ε₂, smoothed, has a peak of 3.3 at 11.3 eV.", "The onsets share the error of HSE06's gap. In our tests on crystals other than halides to which it gave 4 to 6 eV, HSE06 missed 14 measured band gaps by 0.4 eV on average, nearly always too narrow, and 28 edges of absorption by as much, either way."]}, "run_times": {"this_property": ["HSE06 single point with band energies (18 atoms, 24 k-points, bands at 4 k-points): 21 s on 16 vCPUs (AMD EPYC).", "r²SCAN single point with independent-particle optics, 2 runs (18 atoms, 80 k-points): 18 s (1 k-point for the optics, 57 empty bands) and 4.8 min (79 empty bands) on 16 vCPUs (AMD EPYC).", "Together these used 87 vCPU-minutes."]}}